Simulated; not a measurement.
{"molecule": "Ir(O2CH)2", "what": "How bis(formato)iridium ionises, takes up an electron and breaks into ions, in the gas", "formula": "C2H2IrO4", "ligands": {"O2CH": "formato"}, "about": "Each species is calculated as one molecule in vacuum, in its lowest form found. Molecules are chosen to fill series, and some have never been made.", "series": ["The ions of M(O2CH)2, in the gas", "The ions of IrX2, in the gas", "The ions of Ir(O2CH)ₙ, in the gas", "Ions by the loss of O2CH from M(O2CH)2, in the gas", "Ions by the loss of X from IrX2, in the gas", "Ions by the loss of O2CH from Ir(O2CH)ₙ, in the gas"], "method": {"program": "PySCF 2.15.1, with density fitting. Our own code converges most of its orbitals, by direct minimisation, moves the atoms, and does some of its sums in a faster order.", "structures": "Relaxed in ωB97X-D3(BJ) and def2-TZVP (def2-SVP on C and H past 12 atoms), with core potentials beyond Kr, and with diffuse s and p functions for an anion. Differences of its forces gave the harmonic vibrations. Hirshfeld's charges and spins rest on spherical, spin-restricted Hartree–Fock atoms in their ground configurations, with fractional fillings.", "search": "A neutral's shapes, conformers and spins were searched with the learned potential OrbMol-v2, and then with DFT. Each ion was relaxed in its likely spins, first in def2-SVP, from the neutral's structure, from forms that the potential proposed and, with up to 8 atoms, from stretched and bent ones. It's the lowest form that any start reached, even if its bonds changed. Other isomers weren't searched for, and may lie lower.", "energies": "Differences of single points on those structures, with all electrons and scalar relativity (X2C), in x2c-TZVPPall with diffuse s, p and d functions (on H, x2c-TZVPall with a diffuse s). Each electronic state is the lowest found in ωB97X-D3(BJ), and the other methods start from it. Open shells are unrestricted, and so is a singlet where that was found to lower it. The main method is ωB97M-V, whose VV10 term is added after convergence, and B2GP-PLYP is a double hybrid. Each species has the spin that is lowest in ωB97M-V, unless all three other functionals put another lower. PBE0, and r²SCAN more so, tend to spread a hole or an extra electron too widely, which makes such ions too stable. An anion counts only if it holds its electron, in ωB97M-V and at its own structure, since the energy of one that doesn't depends on the basis.", "CCSD(T)": "On BHandHLYP's determinant of the same state, in x2c-QZVPPall with diffuse s to f functions (on H, x2c-TZVPPall with diffuse s and p). The empty orbitals are cut to the natural ones with fillings over about 10⁻⁴, and MP2 adds the rest. The valence is correlated, with the outer core of groups 1 to 12 and the filled d shell of groups 13 and 14. It isn't extrapolated to a complete basis.", "shared_terms": "Every method's value includes the same spin–orbit shift, from two-component X2C with Boettger's screening, in a split-valence basis, with 30% exact and 70% non-collinear Slater exchange, whose spin part is scaled where a transition metal's spin would otherwise change. In tests that scaling itself lowered a state by up to 0.14 eV (2% of an ionisation energy), and which states had it isn't recorded. The shift can also miss much of a degenerate level's lowering, which matters most in small radicals of heavy metals. Adiabatic values and thresholds are for 0 K, with the same unscaled zero-point energies. Vertical ones have none. An affinity is positive where the anion lies below the neutral.", "neutrals_whose_search_was_refined_in_PBE0-D3(BJ)_in_dft": ["O2CH"]}, "checks_against_measurements": ["On 24 measured vertical ionisation energies of transition metals' compounds (d⁰ and d¹⁰ halides and oxides, metallocenes and two carbonyls), ωB97M-V is off by a mean of 0.22 eV (2.3%), which passes the limit of 5% that was set beforehand, as do its trends. It had no case like this one, so this counts as unchecked.", "On 23 measured adiabatic ionisation energies of transition metals' compounds (small oxides, carbonyls, Cp compounds and three monofluorides), ωB97M-V is off by a mean of 0.22 eV (2.9%), which passes the limit of 5% that was set beforehand, as do its trends. It had no case like this one, so this counts as unchecked.", "On 36 measured adiabatic electron affinities of transition metals' compounds (mostly oxides and carbonyls, with only two halides), ωB97M-V is off by a mean of 0.20 eV (9.8%), which passes the limit of 12% that was set beforehand, as do its trends. It had no case like this one, so this counts as unchecked.", "On 14 measured vertical detachment energies (two thirds of them of metal halides' closed-shell anions), ωB97M-V is off by a mean of 0.13 eV (2.7%), but that is too few to judge. It gave no value for 1 more. Its mean signed error is -2.0%, and its largest is 0.22 eV. Its differences between related molecules are 17% off, and 5 of the 5 that are clearly not zero have the right sign. The other methods' mean errors are PBE0-D3(BJ) 11.1% on 14, r²SCAN-D4 15.0% on 14, B2GP-PLYP-D3(BJ) 5.4% on 14, CCSD(T) 1.2% on 14.", "On 16 measured thresholds of dissociative ionisation (of halomethanes, three hydrides and three carbonyls), ωB97M-V is off by a mean of 0.25 eV (2.1%), which passes the limit of 3% that was set beforehand, as do its trends. It had no case like this one, so this counts as unchecked.", "Vertical affinities and the other thresholds have no check of their own."], "check_of_the_search": "120 of these molecules, of up to 25 atoms, were drawn at random and calculated again from other starts, with twice the search. Of 63 main-group ones, 59 kept their ionisation energies and adiabatic affinity within 0.05 eV (about 0.5% of an ionisation energy), and in 1 a value changed by over 0.2 eV or only one search found the ion. Of 57 with a transition metal, 54 kept their ionisation energies and adiabatic affinity within 0.05 eV (about 0.5% of an ionisation energy), and in none a value changed by over 0.2 eV or only one search found the ion.", "check_in_a_second_code": "Psi4 1.11 repeated ωB97M-V's single points for 56 small molecules drawn at random, from its own first guess and with no search for the electronic state. Of 99 adiabatic ionisation energies and affinities, 88 agree within 0.02 eV (about 0.2% of an ionisation energy, or 1% of an affinity), and 9 differ by over 0.1 eV. In 8 of those Psi4's total energies are the higher, as they would be if it stopped in a higher state. The median difference is 0.3 meV. ", "doubts": ["Some of these results are doubtful; see the notes after them."], "ionisation": {"vertical_ionisation_energy": {"eV": {"ωB97M-V": 8.81, "PBE0-D3(BJ)": 8.65, "r²SCAN-D4": 8.56, "B2GP-PLYP-D3(BJ)": 8.83, "CCSD(T)": 8.85}, "agreement": "They agree on its sign, and span 0.29 eV (3% of ωB97M-V's).", "of_which_eV": {"spin–orbit": -0.11}}, "adiabatic_ionisation_energy": {"eV": {"ωB97M-V": 8.72, "PBE0-D3(BJ)": 8.56, "r²SCAN-D4": 8.48, "B2GP-PLYP-D3(BJ)": 8.75, "CCSD(T)": 8.77}, "agreement": "They agree on its sign, and span 0.29 eV (3% of ωB97M-V's).", "of_which_eV": {"zero-point": 0.01, "spin–orbit": -0.11}}, "the_ion's_relaxation_from_the_neutral's_structure_in_ωB97M-V_eV": -0.1, "the_orbital_that_is_emptied_in_ωB97M-V": {"percent_on": {"Ir 5d": 72, "Ir 6s": 22}, "rms_radius_Å": 1.3, "without_that_electron_it_is_a": "triplet"}}, "attachment": {"vertical_electron_affinity": {"eV": {"ωB97M-V": 1.26, "PBE0-D3(BJ)": 1.32, "r²SCAN-D4": 1.34, "B2GP-PLYP-D3(BJ)": 1.48, "CCSD(T)": 1.49}, "agreement": "They agree on its sign, and span 0.23 eV (18% of ωB97M-V's).", "of_which_eV": {"spin–orbit": -0.23}}, "adiabatic_electron_affinity": {"eV": {"ωB97M-V": 1.46, "PBE0-D3(BJ)": 1.42, "r²SCAN-D4": 1.42, "B2GP-PLYP-D3(BJ)": 1.59, "CCSD(T)": 1.62}, "agreement": "They agree on its sign, and span 0.20 eV (14% of ωB97M-V's).", "of_which_eV": {"zero-point": 0.04, "spin–orbit": -0.18}}, "anion's_vertical_detachment_energy": {"eV": {"ωB97M-V": 1.56, "PBE0-D3(BJ)": 1.57, "r²SCAN-D4": 1.57, "B2GP-PLYP-D3(BJ)": 1.84, "CCSD(T)": 1.78}, "agreement": "They agree on its sign, and span 0.28 eV (18% of ωB97M-V's).", "of_which_eV": {"spin–orbit": -0.26}}, "the_ion's_relaxation_from_the_neutral's_structure_in_ωB97M-V_eV": -0.12, "the_extra_electron's_orbital_in_the_relaxed_anion_in_ωB97M-V": {"percent_on": {"Ir 5d": 93, "O 2p": 5}, "rms_radius_Å": 1.2, "without_that_electron_it_is_a": "doublet"}}, "breaking": {"a_threshold_is": "The least energy that an electron has to bring, for two parts at rest in their lowest forms. An ion can appear later than that, since no barrier or rate of breaking is calculated, and attachment happens only at the molecule's resonances, which aren't calculated either. A negative threshold means that the step gives out energy. To break a bond into neutrals or an ion pair, an electron usually has to excite the molecule first, which can take several eV more than the energy given. Only the breaks that are listed were calculated, and another, such as one within a ligand or the loss of H2 or HX, may need less.", "breaks": [{"parts": [{"species": "Ir(O2CH)", "name": "(formato)iridium", "spins": {"Ir(O2CH)": "triplet", "Ir(O2CH)⁺": "doublet", "Ir(O2CH)⁻": "doublet"}, "in_ωB97M-V_eV": {"adiabatic ionisation energy": 8.04, "adiabatic electron affinity, to Ir(O2CH)⁻ (rearranged)": 1.9}, "notes": ["Ir(O2CH)⁻ has 1 stretched or broken Ir–O bond (4.04 Å).", "In the search's def2-SVP, the lowest form with the neutral's bonds is a quartet 0.2 eV higher, which may not be a minimum."]}, {"species": "O2CH", "name": "the neutral radical of the formato ligand", "spins": {"O2CH": "doublet", "O2CH⁺": "singlet", "O2CH⁻": "singlet"}, "in_ωB97M-V_eV": {"adiabatic ionisation energy, to O2CH⁺ (rearranged)": 7.45, "adiabatic electron affinity": 3.5}, "notes": ["O2CH⁺ has 1 stretched or broken C–H bond (1.91 Å) and 1 new O–H contact at a bonding distance (0.99 Å).", "In the search's def2-SVP, the lowest form with the neutral's bonds is a triplet 4.2 eV higher, which may not be a minimum."]}], "thresholds": [{"bond dissociation energy at 0 K": "Ir(O2CH)2 → Ir(O2CH) + O2CH", "eV": {"ωB97M-V": 5.05, "PBE0-D3(BJ)": 4.93, "r²SCAN-D4": 4.92, "B2GP-PLYP-D3(BJ)": 5.19, "CCSD(T)": 5.23}, "agreement": "They agree on its sign, and span 0.31 eV (6% of ωB97M-V's).", "of_which_eV": {"zero-point": -0.22, "spin–orbit": -0.17}}, {"dissociative ionisation": "e⁻ + Ir(O2CH)2 → Ir(O2CH)⁺ + O2CH + 2 e⁻", "eV": {"ωB97M-V": 13.09, "PBE0-D3(BJ)": 12.96, "r²SCAN-D4": 13.02, "B2GP-PLYP-D3(BJ)": 13.28, "CCSD(T)": 13.29}, "agreement": "They agree on its sign, and span 0.33 eV (3% of ωB97M-V's).", "of_which_eV": {"zero-point": -0.19, "spin–orbit": -0.11}, "dissociation_energy_of_Ir(O2CH)2⁺_into_these_in_ωB97M-V_eV": 4.37}, {"dissociative ionisation": "e⁻ + Ir(O2CH)2 → Ir(O2CH) + O2CH⁺ (rearranged) + 2 e⁻", "eV": {"ωB97M-V": 12.49, "PBE0-D3(BJ)": 12.58, "r²SCAN-D4": 12.72, "B2GP-PLYP-D3(BJ)": 12.55, "CCSD(T)": 12.65}, "agreement": "They agree on its sign, and span 0.23 eV (2% of ωB97M-V's).", "of_which_eV": {"zero-point": -0.12, "spin–orbit": -0.17}, "dissociation_energy_of_Ir(O2CH)2⁺_into_these_in_ωB97M-V_eV": 3.77}, {"dissociative attachment": "e⁻ + Ir(O2CH)2 → Ir(O2CH)⁻ (rearranged) + O2CH", "eV": {"ωB97M-V": 3.14, "PBE0-D3(BJ)": 2.92, "r²SCAN-D4": 2.85, "B2GP-PLYP-D3(BJ)": 3.18, "CCSD(T)": 3.12}, "agreement": "They agree on its sign, and span 0.33 eV (11% of ωB97M-V's).", "of_which_eV": {"zero-point": -0.23, "spin–orbit": -0.22}, "dissociation_energy_of_Ir(O2CH)2⁻_into_these_in_ωB97M-V_eV": 4.6}, {"dissociative attachment": "e⁻ + Ir(O2CH)2 → Ir(O2CH) + O2CH⁻", "eV": {"ωB97M-V": 1.55, "PBE0-D3(BJ)": 1.59, "r²SCAN-D4": 1.72, "B2GP-PLYP-D3(BJ)": 1.58, "CCSD(T)": 1.65}, "agreement": "They agree on its sign, and span 0.17 eV (11% of ωB97M-V's).", "of_which_eV": {"zero-point": -0.16, "spin–orbit": -0.17}, "dissociation_energy_of_Ir(O2CH)2⁻_into_these_in_ωB97M-V_eV": 3.01}, {"ion pair": "e⁻ + Ir(O2CH)2 → Ir(O2CH)⁺ + O2CH⁻ + e⁻", "eV": {"ωB97M-V": 9.59, "PBE0-D3(BJ)": 9.63, "r²SCAN-D4": 9.81, "B2GP-PLYP-D3(BJ)": 9.67, "CCSD(T)": 9.71}, "agreement": "They agree on its sign, and span 0.22 eV (2% of ωB97M-V's).", "of_which_eV": {"zero-point": -0.13, "spin–orbit": -0.11}}]}], "notes": ["In ωB97M-V the lowest dissociative ionisation here is e⁻ + Ir(O2CH)2 → Ir(O2CH) + O2CH⁺ (rearranged) + 2 e⁻, at 12.49 eV. It's the lowest in the other methods too.", "Of the thresholds given, the lowest whose ion keeps its own bonds is e⁻ + Ir(O2CH)2 → Ir(O2CH)⁺ + O2CH + 2 e⁻, at 13.09 eV.", "In ωB97M-V the lowest dissociative attachment here is e⁻ + Ir(O2CH)2 → Ir(O2CH) + O2CH⁻, at 1.55 eV. It's the lowest in the other methods too."]}, "structures": [{"species": "Ir(O2CH)2", "spin": "doublet", "⟨S²⟩_in_ωB97M-V": 0.75, "spins_relaxed": ["doublet", "quartet"], "starts_relaxed": {"by the learned potential": 38, "by DFT": 2}, "in_ωB97X-D3(BJ)": {"parts": [{"part": "Ir", "count": 1, "Hirshfeld_charge_e": 0.29, "Hirshfeld_spin": 0.93}, {"part": "O2CH", "count": 2, "distances_Å": {"Ir–O": [2.056, 2.057]}, "Hirshfeld_charge_e": -0.15, "Hirshfeld_spin": 0.04}], "angles_degrees": {"O–Ir–O": [63, 117, 180]}, "zero_point_energy_eV": 1.339, "atoms_Å": "Ir 0.000 0.000 0.000; O 0.537 -1.901 -0.573; C 1.345 -1.423 -1.422; O 1.413 -0.161 -1.486; H 1.950 -2.067 -2.066; O -1.412 0.161 1.487; C -1.347 1.424 1.420; O -0.539 1.901 0.571; H -1.955 2.067 2.062"}}, {"species": "Ir(O2CH)2⁺", "spin": "triplet", "⟨S²⟩_in_ωB97M-V": 2.01, "spins_relaxed": ["singlet", "triplet", "quintet"], "electronic_energies_of_other_low_spins_over_this_one_eV": {"singlet": {"ωB97M-V": 0.24, "PBE0-D3(BJ)": 0.25, "r²SCAN-D4": 0.2, "B2GP-PLYP-D3(BJ)": 0.28, "note": "This is a mixture of spins (⟨S²⟩ is 0.99 in ωB97M-V), so the pure singlet's gap may differ much. It's probably about twice as large."}}, "starts_relaxed": {"by the learned potential": 48, "by DFT": 5}, "in_ωB97X-D3(BJ)": {"parts": [{"part": "Ir", "count": 1, "Hirshfeld_charge_e": 0.8, "Hirshfeld_spin": 1.78}, {"part": "O2CH", "count": 2, "distances_Å": {"Ir–O": [2.015, 2.015]}, "Hirshfeld_charge_e": 0.1, "Hirshfeld_spin": 0.11}], "angles_degrees": {"O–Ir–O": [64, 116, 180]}, "zero_point_energy_eV": 1.346, "atoms_Å": "Ir 0.000 0.000 0.000; O 0.516 -1.865 -0.563; C 1.344 -1.411 -1.420; O 1.390 -0.137 -1.453; H 1.952 -2.050 -2.062; O -1.386 0.137 1.456; C -1.340 1.411 1.423; O -0.516 1.865 0.563; H -1.945 2.050 2.068"}}, {"species": "Ir(O2CH)2⁻", "spin": "singlet", "spins_relaxed": ["singlet", "triplet"], "electronic_energies_of_other_low_spins_over_this_one_eV": {"triplet": {"ωB97M-V": 0.1, "PBE0-D3(BJ)": 0.03, "r²SCAN-D4": 0.06, "B2GP-PLYP-D3(BJ)": 0.1}}, "starts_relaxed": {"by the learned potential": 44, "by DFT": 5}, "in_ωB97X-D3(BJ)": {"parts": [{"part": "Ir", "count": 1, "Hirshfeld_charge_e": -0.18}, {"part": "O2CH", "count": 2, "distances_Å": {"Ir–O": [2.136, 2.136]}, "Hirshfeld_charge_e": -0.41}], "angles_degrees": {"O–Ir–O": [61, 119, 180]}, "zero_point_energy_eV": 1.302, "atoms_Å": "Ir 0.000 0.000 0.000; O 0.544 -1.958 -0.657; C 1.367 -1.453 -1.463; O 1.489 -0.202 -1.519; H 1.975 -2.101 -2.116; O -1.489 0.203 1.518; C -1.366 1.453 1.463; O -0.542 1.958 0.659; H -1.974 2.101 2.117"}}], "notes_on_the_results": {"doubts": ["The triplet of Ir(O2CH)2⁻ lies too close to its singlet to be sure of its spin.", "The singlet of Ir(O2CH) lies too close to its triplet to be sure of its spin.", "The methods disagree on the spin of Ir(O2CH)⁻: the quartet is lower in r²SCAN-D4 and B2GP-PLYP-D3(BJ), by up to 0.05 eV. The relaxed Ir(O2CH)⁻ is taken as the doublet in every method.", "In the reference determinant of CCSD(T), Ir(O2CH)⁻ is a mixture of spins (⟨S²⟩ is 0.99, against 0.75 for a pure doublet), which makes CCSD(T) and B2GP-PLYP-D3(BJ) less sure.", "In B2GP-PLYP-D3(BJ), Ir(O2CH)2 at the anion's structure slid away from the electronic state that it started in."]}, "run_times": ["search over shapes, conformers and spins, with the learned potential OrbMol-v2, 2 runs (5 to 9 atoms): 38 to 39 s each on 4 vCPUs (AMD EPYC).", "ωB97X-D3(BJ) relaxations of a neutral species, with its vibrations, and its single points in four functionals and with spin–orbit coupling, and its ions at that structure, its Hartree–Fock orbitals and its dipole in small fields, in PySCF (9 atoms): 1,176 s on 8 vCPUs (AMD EPYC).", "CCSD(T) in a quadruple-zeta basis, in PySCF, 6 runs (9 atoms): 830 to 4,974 s each on 32 vCPUs (AMD EPYC, Intel Xeon).", "search over the ions' shapes, conformers and spins, with the learned potential OrbMol-v2, 3 runs (4 to 9 atoms): 25 to 94 s each on 4 vCPUs (AMD EPYC).", "ωB97X-D3(BJ) relaxations of a cation, with its vibrations, and its single points in four functionals and with spin–orbit coupling, in PySCF (9 atoms): 1,308 s on 8 vCPUs (Intel Xeon).", "ωB97X-D3(BJ) relaxations of an anion, with its vibrations, and its single points in four functionals and with spin–orbit coupling, in PySCF (9 atoms): 1,675 s on 8 vCPUs (AMD EPYC).", "ωB97X-D3(BJ) relaxations of a neutral species, with its vibrations, and its single points in four functionals and with spin–orbit coupling, and its ions at that structure, its Hartree–Fock orbitals and its dipole in small fields, in PySCF, 2 runs (4 to 5 atoms): 156 to 1,713 s each on 4 vCPUs (AMD EPYC).", "CCSD(T) in a quadruple-zeta basis, in PySCF, 6 runs (5 atoms): 267 to 850 s each on 16 vCPUs (AMD EPYC).", "ωB97X-D3(BJ) relaxations of a cation, with its vibrations, and its single points in four functionals and with spin–orbit coupling, in PySCF, 2 runs (4 to 5 atoms): 100 to 672 s each on 4 vCPUs (AMD EPYC).", "ωB97X-D3(BJ) relaxations of an anion, with its vibrations, and its single points in four functionals and with spin–orbit coupling, in PySCF, 2 runs (4 to 5 atoms): 104 to 1,548 s each on 4 vCPUs (AMD EPYC).", "CCSD(T) in a quadruple-zeta basis, in PySCF, 3 runs (4 atoms): 13 to 82 s each on 4 vCPUs (AMD EPYC)."]}